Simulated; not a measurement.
{"formula": "Fe4ZnGe", "space_group": "C2/m", "property": "relaxed structure and formation energy", "method": {"name": "r²SCAN", "program": "dft", "known_error": "On magnetic metals in our tests, it missed measured formation enthalpies by 0.08 eV per atom and volumes by 2% on average. Its competing phases and elements may have used any of our builds. Put on one zero, their energies agreed within 0.13 meV per atom in nine of ten, but about one magnetic run in fifty ended in another state."}, "notes": ["A learned potential took the relaxation's first steps, and DFT finished it. No distortion of lower symmetry was looked for, except any that an order of spins or orbitals brings, so the crystal may be unstable against one.", "The hull is built from a list of measured and predicted phases of these elements, in the same method. Most of those were relaxed by a learned potential and then loosely by DFT, which in a few left the potential's cell as it was.", "In our tests the cohesive energies of 22 transition metals missed by 0.4 eV per atom on average, and a compound carries its elements' errors in proportion.", "The states at the Fermi level are averaged over about 0.1 eV.", "A label such as Fe1 counts that element's sites, in the structure's order.", "The formation energy is relative to ferromagnetic bcc Fe, hcp Zn and diamond Ge.", "Our list of phases has no other structure of this formula, so none was compared.", "r²SCAN puts the magnetic metals Cr, Fe and Co too low in energy beside many of their compounds, so one that has been made can seem unstable, most of all where that element is among its competing phases. In our tests, the formation energies of CoSb, Co₂P, Zr₂Co, HfCo₂, FeGe, FeSi and Cr₃Si lay about 0.1 to 0.2 eV per atom above measured ones, but those of Pt's alloys with Cr or Fe (CrPt₃, FePt, FePt₃ and Fe₃Pt) lay about as far below.", "r²SCAN can give a metal moments that are too large, or that the real one lacks, and can choose the wrong order."], "values": {"formation_energy_eV_per_atom": -0.018, "energy_above_hull_meV_per_atom": 43, "cohesive_energy_eV_per_atom": 4.02, "band_gap_eV": 0.0, "states_at_fermi_level_per_eV_per_atom": 0.29, "unenhanced_sommerfeld_coefficient_mJ_per_K2_per_mol_of_atoms": 0.68, "density_g_per_cm3": 8.14, "volume_Å3_per_atom": 12.29, "magnetic_order": "ferromagnetic", "kind_of_order_is_decided_in_this_method": true, "net_moment_μB_per_formula_unit": 10.07, "dimensions_of_bonding": 3, "is_polar": false, "nearest_neighbours_Å": {"Fe–Fe": 2.46, "Fe–Ge": 2.52, "Fe–Zn": 2.53}, "neighbours": {"Fe1": "5 Fe at 2.46 to 2.55 Å, 3 Ge (1 at 2.52 and 2 at 2.87 Å) and 3 Zn (2 at 2.53 and 1 at 2.87 Å)", "Fe2": "5 Fe at 2.47 to 2.55 Å, 3 Ge (2 at 2.53 and 1 at 2.89 Å) and 3 Zn (1 at 2.54 and 2 at 2.86 Å)", "Zn": "12 Fe (6 at 2.53 to 2.54 and 6 at 2.86 to 2.87 Å) and 2 Ge at 2.54 Å", "Ge": "12 Fe (6 at 2.52 to 2.53 and 6 at 2.87 to 2.89 Å) and 2 Zn at 2.54 Å"}, "lowest_mixture_of_other_formulas": [{"formula": "Fe3Ge", "space_group": "Pm-3m", "share_of_atoms": 0.605, "formation_energy_eV_per_atom": -0.075, "structure_is_from": "the Materials Project"}, {"formula": "Fe4Zn9", "space_group": "I-43m", "share_of_atoms": 0.241, "formation_energy_eV_per_atom": -0.031, "structure_is_from": "the Materials Project"}, {"formula": "Fe9Ge", "space_group": "C2/m", "share_of_atoms": 0.154, "formation_energy_eV_per_atom": -0.05, "structure_is_by_analogy": true}], "energy_above_that_mixture_meV_per_atom": 43}, "structure": {"cell": {"a": 8.714, "b": 4.085, "c": 5.09, "beta": 125.5}, "sites": [["Fe", "4i", 0.3319, 0, 0.654], ["Fe", "4i", 0.3348, 0, 0.155], ["Zn", "2a", 0, 0, 0], ["Ge", "2c", 0, 0, 0.5]], "relaxed_in": "r²SCAN", "before_relaxation": {"source": "a calculated one from the Alexandria database", "space_group": "P-1", "cell": {"a": 4.109, "b": 4.781, "c": 4.801, "alpha": 64.71, "beta": 65.85, "gamma": 64.63}, "sites": [["Fe", "2i", 0.3314, 0.3472, 0.99], ["Fe", "2i", 0.3354, 0.8451, 0.4846], ["Zn", "1a", 0, 0, 0], ["Ge", "1g", 0, 0.5, 0.5]]}}, "notes_on_the_results": {"notes": ["The crystal's relaxation began in space group P-1 with 6 atoms in the primitive cell, and ended within 0.03 Å of the higher symmetry of space group C2/m."]}, "run_times": {"relaxation_and_ground_state": ["The learned potential PET-OMat, first guess at the structure, which DFT may not use (6 atoms): 9 s on 4 vCPUs (AMD EPYC).", "r²SCAN single point, 2 runs (6 atoms): 13 s (150 k-points, spin-polarised) and 14 s (504 k-points, light settings) on 4 vCPUs (AMD EPYC).", "r²SCAN single point, 40 runs (spin-polarised, light settings): from 8 s (12 atoms, 280 k-points) to 21 s (24 atoms, 135 k-points) on 16 vCPUs (AMD EPYC), summing to 7.8 min.", "r²SCAN relaxation, 6 runs (spin-polarised): from 25 s (12 atoms, 264 k-points, 6 steps) to 40 s (6 atoms, 1,200 k-points, 6 steps) on 16 vCPUs (AMD EPYC), summing to 3.4 min.", "r²SCAN relaxation, unconverged (12 atoms, 270 k-points, spin-polarised, 31 steps): 2.8 min on 16 vCPUs (AMD EPYC).", "r²SCAN single point with band energies, 2 runs (6 atoms, 1,200 k-points, bands at 745 k-points, spin-polarised): 32 s each on 16 vCPUs (AMD EPYC).", "Together these used 4.1 vCPU-hours."]}}